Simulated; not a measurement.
{"formula": "Fe3CrSb2(PO4)6", "space_group": "R3", "property": "Mössbauer parameters", "of": {"nucleus": "121Sb"}, "method": {"name": "r²SCAN", "program": "dft", "known_error": "In our tests its isomer shifts missed 16 measured ones by 0.5 mm/s on average, and its quadrupole couplings missed 83 measured ones of various elements, three of them Sb's, by 10% in the median."}, "notes": ["The parameters are for atoms at rest. Velocities are for the γ ray of 37.13 keV. They are calculated without the U, on the structure and in the magnetic order that r²SCAN+U gave. The coupling is eQVzz, for the ground level's tabulated quadrupole moment Q of −543 mb (Stone, IAEA, INDC(NDS)-0833, 2021). A site's number counts its element's sites in the structure's order.", "The hyperfine field rests on the calculated magnetic order, leaves out its orbital and dipolar parts, and isn't given as a value. At Sb in Pd₂MnSb it was 15% too large (Phys. Rev. C 13, OSTI 7362589).", "The isomer shift is against InSb, from the density at the nucleus by a straight line that is fitted to the measured shifts of 16 sites. In our tests that line put InSb itself at +0.47 mm/s, and not at zero. How well it ranks similar crystals hasn't been tested.", "Spin–orbit coupling is left out, which can move the gradients at and beside Sb. In our tests it moved some heavy elements' by next to nothing, and Bi's in Bi₂Se₃ by over half.", "The gradients are those of the magnetic state, whose order, uneven filling of the orbitals or slight distortion can give a site a gradient or an asymmetry that the structure's symmetry forbids.", "The remaining notes are on the crystal's structure and ground state.", "In our tests on oxides, the gap in r²SCAN with a U missed measured ones by 0.5 eV on average, and was about as often too wide as too narrow.", "r²SCAN+U can choose the wrong magnetic order, or give one to a crystal that really has none."], "caution": "The crystal's structure or ground state is in some doubt; see the notes after the results.", "structure": {"cell": {"a": 8.57, "c": 22.176}, "sites": [["Fe", "3a", 0, 0, 0], ["Fe", "3a", 0, 0, 0.1973], ["Fe", "3a", 0, 0, 0.4995], ["Cr", "3a", 0, 0, 0.6984], ["Sb", "3a", 0, 0, 0.3611], ["Sb", "3a", 0, 0, 0.8624], ["P", "9b", 0.0414, 0.6676, 0.7594], ["P", "9b", 0.0436, 0.3768, 0.2603], ["O", "9b", 0.0264, 0.2101, 0.5357], ["O", "9b", 0.0277, 0.8161, 0.0353], ["O", "9b", 0.0149, 0.1872, 0.2569], ["O", "9b", 0.0161, 0.8305, 0.756], ["O", "9b", 0.1396, 0.6742, 0.8167], ["O", "9b", 0.1423, 0.4677, 0.3175], ["O", "9b", 0.1768, 0.4846, 0.5952], ["O", "9b", 0.1741, 0.6869, 0.0945]], "relaxed_in": "r²SCAN+U (U = 2.5 eV on Fe and 1 eV on Cr)", "starting_structure": "a calculated one from the Materials Project"}, "values": {"sites": {"Sb1": {"isomer_shift_mm_per_s": -8.38, "quadrupole_coupling_mm_per_s": 11.14, "Vzz_1e21_V_per_m2": -25.4, "asymmetry": 0, "Vzz_axis": "along c", "contact_hyperfine_field_T": null}, "Sb2": {"isomer_shift_mm_per_s": -8.15, "quadrupole_coupling_mm_per_s": 11.57, "Vzz_1e21_V_per_m2": -26.4, "asymmetry": 0, "Vzz_axis": "along c", "contact_hyperfine_field_T": null}}, "mean_isomer_shift_mm_per_s": -8.26}, "ground_state": {"method": "r²SCAN+U", "program": "dft", "energy_above_hull_meV_per_atom": 41, "magnetic_order": "ferrimagnetic", "kind_of_order_is_decided_in_this_method": false}, "notes_on_the_results": {"notes": ["At Sb1 the calculation gives a contact hyperfine field of +5.6 T, counted as positive along the crystal's net spin moment.", "At Sb2 the calculation gives a contact hyperfine field of −2.9 T, counted as positive along the crystal's net spin moment.", "By Löwdin's projections, Sb1's valence shell holds 1.86 s and 1.53 p electrons, of which the p orbital along the axis of Vzz holds 0.64 electrons, and the two across it 0.44 each on average; Sb2's valence shell holds 1.85 s and 1.53 p electrons, of which the p orbital along the axis of Vzz holds 0.65 electrons, and the two across it 0.44 each on average. These counts move charge from anions to cations, so they compare only between sites with like neighbours, and to about 0.03 electron. In our tests such counts followed large changes of a gradient, but not always those of about 10%. In a few test crystals an s electron was worth about −19 mm/s of shift, and a p electron +1.", "The remaining notes are on the crystal's structure and ground state.", "The magnetic order is undecided, since the lowest states are too close to rank with confidence."]}, "run_times": {"this_property": ["r²SCAN single point, 2 runs (36 atoms, spin-polarised): 15 s (25 k-points) and 30 s (98 k-points) on 16 vCPUs (AMD EPYC).", "r²SCAN single point with electric field gradients (36 atoms, 98 k-points, spin-polarised): 77 s on 16 vCPUs (AMD EPYC).", "r²SCAN single point (36 atoms, 98 k-points, spin-polarised): 97 s on 16 vCPUs (AMD EPYC).", "Together these used 58 vCPU-minutes."]}}